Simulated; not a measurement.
{"formula": "LuSF", "space_group": "R-3m", "property": "phonon spectrum", "method": {"name": "harmonic phonons by finite displacements in r²SCAN", "program": "The DFT code for the forces and phonopy 4.13 for the interpolation, with our own scripts for the force constants and sums", "known_error": "In our tests of r²SCAN on insulators without moments, the highest optical frequency at Γ, without any longitudinal shift, was typically 1.3% from the measured one (91 crystals) and the entropy at 298 K 1.2% (62), with nine in ten within about 6 and 4%, but one soft polar mode was 30% too low."}, "notes": ["The force constants are from frozen waves at 8 distinct wavevectors, on a superlattice that is at least 15 Å across.", "The LO–TO splitting is from Born charges and ε∞ found by perturbation theory with r²SCAN.", "The sums over the modes are given whether or not the crystal survives to each temperature, and leave out anharmonicity and thermal expansion.", "An instability between the calculated wavevectors could be missed, as could a weak one to a uniform strain.", "The Debye temperature is that of a Debye spectrum with the same mean frequency, and can lie far from the usual one, which rests on the sound waves.", "The dispersion's lines are in the reciprocal axes of the conventional cell, and run from Γ up to the wave that doubles the primitive cell. A point with * is interpolated, which is least sure for the lowest branches, and can make a real mode imaginary. At ζ = 0 the longitudinal modes have their shift for that direction.", "Wavevectors q are in the reciprocal axes of the conventional cell.", "The remaining notes are on the crystal's structure and ground state.", "A real form can lie above another if it is made at high pressure or temperature. DFT can also misrank two forms, as r²SCAN puts rutile above anatase, and hcp Co above bcc.", "The gap in r²SCAN is typically 20 to 30% too narrow, by our tests."], "caution": "The crystal's structure or ground state is in some doubt; see the notes after the results.", "structure": {"cell": {"a": 3.913, "c": 24.841}, "sites": [["Lu", "3a", 0, 0, 0], ["Lu", "3b", 0, 0, 0.5], ["S", "6c", 0, 0, 0.1088], ["F", "6c", 0, 0, 0.3189]], "relaxed_in": "r²SCAN", "starting_structure": "a measured one from the Crystallography Open Database"}, "values": {"has_imaginary_modes": false, "highest_frequency_cm-1": 511, "optical_frequencies_at_gamma_cm-1": [47, 47, 130, 187, 187, 191, 205, 221, 221, 221, 221, 303, 349, 472, 472], "frequencies_at_zone_boundary_cm-1": {"q = (0, 0, 3/2)": [35, 35, 36, 36, 91, 96, 191, 193, 193, 206, 206, 230, 230, 279, 347, 358, 472, 472], "q = (0, 1/2, 1)": [57, 77, 84, 87, 112, 161, 188, 188, 213, 214, 244, 245, 267, 283, 308, 336, 456, 473], "q = (1/2, 0, 1/2)": [68, 77, 87, 88, 122, 146, 177, 193, 210, 218, 243, 251, 257, 295, 304, 335, 456, 474]}, "dispersion_cm-1": {"(ζ, 0, 0)": {"ζ = 0": [0, 0, 0, 47, 47, 131, 187, 191, 205, 216, 221, 221, 221, 303, 334, 349, 472, 472], "ζ = 3/8*": [59, 71, 82, 95, 116, 138, 180, 193, 210, 214, 238, 241, 266, 290, 312, 347, 459, 469], "ζ = 3/4": [61, 65, 68, 94, 103, 114, 165, 199, 203, 213, 228, 235, 274, 296, 321, 364, 459, 464], "ζ = 9/8*": [38, 48, 54, 64, 78, 113, 164, 193, 200, 215, 219, 228, 263, 283, 342, 355, 466, 470], "ζ = 3/2": [57, 77, 84, 87, 112, 161, 188, 188, 213, 214, 244, 245, 267, 283, 308, 336, 456, 473]}, "(ζ, ζ, 0)": {"ζ = 0": [0, 0, 0, 47, 47, 131, 187, 191, 205, 216, 221, 221, 221, 303, 334, 349, 472, 472], "ζ = 1/6*": [49, 68, 78, 109, 112, 115, 167, 197, 202, 219, 225, 236, 273, 286, 319, 373, 435, 482], "ζ = 1/4": [63, 81, 108, 118, 130, 131, 174, 174, 191, 223, 236, 240, 270, 285, 307, 371, 407, 502], "ζ = 1/3*": [67, 85, 122, 133, 135, 137, 163, 167, 168, 224, 243, 245, 269, 288, 299, 383, 383, 511], "ζ = 1/2": [57, 77, 84, 87, 112, 161, 188, 188, 213, 214, 244, 245, 267, 283, 308, 336, 456, 473]}, "(0, 0, ζ)": {"ζ = 0": [0, 0, 0, 47, 47, 132, 187, 187, 191, 221, 221, 221, 221, 280, 349, 355, 472, 472], "ζ = 3/8*": [11, 11, 26, 46, 46, 129, 187, 187, 191, 216, 216, 225, 225, 280, 349, 355, 472, 472], "ζ = 3/4*": [21, 21, 44, 44, 51, 122, 189, 189, 191, 212, 212, 228, 228, 279, 348, 356, 472, 472], "ζ = 9/8*": [29, 29, 40, 40, 74, 110, 191, 192, 192, 208, 208, 229, 229, 279, 347, 357, 472, 472], "ζ = 3/2": [35, 35, 36, 36, 91, 96, 191, 193, 193, 206, 206, 230, 230, 279, 347, 358, 472, 472]}}, "density_of_states": {"bin_width_cm-1": 40, "percent_of_modes": [1, 12, 14, 7, 12, 18, 8, 10, 4, 3, 2, 6, 3]}, "mean_frequency_cm-1": 220, "mean_frequency_by_element_cm-1": {"Lu": 112, "S": 247, "F": 300}, "debye_temperature_of_the_mean_frequency_K": 422, "widest_gap_cm-1": 0, "zero_point_energy_meV_per_atom": 40.9, "vibrational_free_energy_meV_per_atom": {"50 K": 40, "100 K": 37, "200 K": 21, "298 K": -4, "600 K": -124, "1000 K": -341}, "vibrational_entropy_J_per_K_mol_atoms": {"50 K": 3.0, "100 K": 9.3, "200 K": 20.8, "298 K": 29.2, "600 K": 45.6, "1000 K": 58.1}, "isochoric_heat_capacity_J_per_K_mol_atoms": {"50 K": 5.7, "100 K": 12.8, "200 K": 19.8, "298 K": 22.3, "600 K": 24.2, "1000 K": 24.7}, "isochoric_specific_heat_at_298_K_J_per_g_K": 0.296, "mean_on_site_force_constant_N_per_m": {"Lu": 163, "S": 122, "F": 121}, "rms_displacement_along_one_axis_at_298_K_Å": {"Lu": 0.08, "S": 0.085, "F": 0.105}, "rms_displacement_along_one_axis_at_0_K_Å": {"Lu": 0.033, "S": 0.049, "F": 0.062}, "rms_displacement_by_axis_at_298_K_Å": {"Lu": {"c": 0.087, "perpendicular to c": 0.077}, "S": {"c": 0.076, "perpendicular to c": 0.089}, "F": {"c": 0.133, "perpendicular to c": 0.087}}}, "ground_state": {"method": "r²SCAN", "program": "dft", "energy_above_hull_meV_per_atom": 22, "magnetic_order": "none"}, "notes_on_the_results": {"notes": ["The optical frequencies at Γ are without the shift of the longitudinal modes, which takes none above the highest.", "The zone's boundary is listed only where a wave doubles the cell. The softest mode there has 86% of its kinetic energy on Lu and 13% on F, and moves the atoms mostly perpendicular to c. Lu moves furthest.", "The spectrum has no gap wider than 6 cm⁻¹.", "The remaining notes are on the crystal's structure and ground state.", "The crystal lies 22 meV per atom above another structure of this formula, one from our own calculations in space group Pnma."]}, "run_times": {"this_property": ["r²SCAN single point, 9 runs (6 atoms, 256 k-points): 10 to 24 s each on 4 vCPUs (AMD EPYC), summing to 3.0 min.", "r²SCAN single point, 39 runs: from 9 s (12 atoms, 128 k-points) to 28 s (24 atoms, 64 k-points) on 16 vCPUs (AMD EPYC), summing to 12 min.", "r²SCAN DFPT permittivity and Born charges with their ground state (6 atoms, 100 k-points, further k-points of its own for the field's response): 31 s on 4 vCPUs (Intel Xeon).", "phonopy, phonon spectrum and thermal properties from given force constants (6 atoms): 2 s on 4 vCPUs (Intel Xeon).", "phonopy, phonon density of states from given force constants (6 atoms): 2 s on 4 vCPUs (Intel Xeon).", "phonopy, phonon dispersion from given force constants (6 atoms): 1 s on 4 vCPUs (Intel Xeon).", "Together these used 3.4 vCPU-hours."]}}